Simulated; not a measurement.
{"formula": "BP", "space_group": "F-43m", "property": "a dopant's or impurity's charge states, levels and formation energy", "of": {"defect": "interstitial Ni"}, "series": ["Guests between the atoms in BP (F-43m)", "Ni between the atoms in different crystals"], "results": {"r²SCAN": {"method": {"name": "r²SCAN supercell at one k-point, searched from several starting structures in PBEsol, corrected for its size, and set against HSE06's band edges, with the energies of the states that are stable or nearly so from a larger supercell of 128 atoms at four k-points", "program": "VASP 6.6.1 for the supercells and the alignment of the band edges, and our DFT code for the host's permittivities, gap in HSE06 and competing phases, with our own scripts for the search, the relaxations and the size correction", "known_error": "As it's run here, against 10 measured levels of interstitials (all in Si or Ge), this method was 0.08 eV off on average, or 7% of the gap (18% at worst), where guessing mid-gap is 27% off. Any that it didn't find in the gap (2) count as at its edge. That passed our mark. The tests of the method as it's run here weren't blind: the calculation, and our rules for which values count, were refined after results on those cases had been seen, though nothing was fitted to them. Formation energies were checked only for 8 interstitial 3d metals in Si, and were 0.43 eV (16%) from measured ones on average, and mostly too low.", "formation_energies": "They are VASP's, all raised by 0.01 eV, which is our DFT code's difference from it on single points at a charge of 0, each with its own elements. That is because VASP's PAW files here are lighter."}, "values": {"host_band_gap_in_HSE06_eV": 1.96, "stable_charges": [0], "further_charges_may_be_stable": true, "transition_levels": [], "formation_energy_with_fermi_level_at_valence_band_top_eV": {"0": 3.23}, "formation_energy_with_fermi_level_in_mid_gap_eV": 3.23, "growth_for_these_energies": {"favours_the_defect": "most", "chemical_potentials_from_elements_at_0_K_eV": {"Ni": -0.43}, "in_equilibrium_with": ["solid B₆P from the Materials Project", "solid Ni₂P from Alexandria"]}}, "bader_charges": {"method": "Bader's partition of r²SCAN's density in our DFT code, on VASP's structures and spins, in units of e. They are usually much smaller than formal charges.", "by_the_cell's_charge": {"+1": {"guest": 0.29, "nearest_neighbours": [{"element": "B", "count": 4, "mean_charge": 0.43, "in_the_perfect_crystal": 0.67}, {"element": "P", "count": 6, "mean_charge": -0.65, "in_the_perfect_crystal": -0.67}]}, "0": {"guest": 0.2, "nearest_neighbours": [{"element": "B", "count": 4, "mean_charge": 0.46, "in_the_perfect_crystal": 0.67}, {"element": "P", "count": 6, "mean_charge": -0.64, "in_the_perfect_crystal": -0.67}]}}}, "second_code": {"method": "Our DFT code repeated the stable states in r²SCAN as single points on VASP's structures and spins, with its own PAW files and its own energies of the elements. It then searched each for a lower electronic state, with the spin free and the atoms held. The structures, the band edges, any change in a larger supercell and any hydrogen-like estimate are taken from the first calculation, so those aren't checked.", "formation_energy_from_the_elements_in_mid_gap": {"VASP_eV": 2.78, "dft_eV": 2.8, "difference_as_percent": 0.4}, "search_by_charge": {"+1": "It found no state more than 0.05 eV lower.", "0": "It found no state more than 0.05 eV lower."}}}, "HSE06": {"method": {"name": "HSE06 supercell at one k-point, with the atoms relaxed from where r²SCAN left them after a search in PBEsol, and corrected for its size, with r²SCAN's changes of energy in a larger supercell of 128 atoms at four k-points", "program": "Our DFT code, after the semilocal runs in VASP 6.6.1, with our own scripts for the search, the relaxations and the size correction", "known_error": "As it's run here, against 9 measured levels of interstitials (all in Si or Ge), this method was 0.13 eV off on average, or 12% of the gap (28% at worst), where guessing mid-gap is 26% off. Any that it didn't find in the gap (2) count as at its edge. That missed our pass mark, since it lacked over a fifth of the levels. It gave no value for 1 more. The tests of the method as it's run here weren't blind: the calculation, and our rules for which values count, were refined after results on those cases had been seen, though nothing was fitted to them."}, "values": {"host_band_gap_eV": 1.96, "stable_charges": [1, 0], "further_charges_may_be_stable": true, "transition_levels": [{"charges": "+1/0", "above_valence_band_eV": 0.24, "below_conduction_band_eV": 1.72}], "capture_of_a_carrier": {"check_of_the_relaxation_energy": {"method": "r²SCAN in VASP, on its own structures, corrected for each cell's size", "in_the_first_supercell_at_one_k_point_eV": 0.07, "in_128_atoms_with_four_k_points_eV": 0.02}, "charge_before": 1, "captures": "electron", "zero_phonon_line_eV": 1.72, "relaxation_energy_eV": 0.08, "mean_phonon_energy_meV": null, "huang_rhys_factor": null, "classical_barrier_to_nonradiative_capture_eV": null, "emission_peak_if_radiative_eV": 1.65, "emission_width_at_300_K_eV": 0.15}}}, "DD-RSH-CAM": {"method": {"name": "DD-RSH-CAM supercell at one k-point, with the atoms relaxed from where r²SCAN left them after a search in PBEsol, and corrected for its size, with r²SCAN's changes of energy in a larger supercell of 128 atoms at four k-points", "program": "Our DFT code, after the semilocal runs in VASP 6.6.1, with our own scripts for the search, the relaxations and the size correction", "known_error": "As it's run here, against 9 measured levels of interstitials (all in Si or Ge), this method was 0.23 eV off on average, or 20% of the gap (54% at worst), and mostly too high, where guessing mid-gap is 26% off. Any that it didn't find in the gap (2) count as at its edge. That missed our pass mark, since it lacked over a fifth of the levels. It gave no value for 1 more. The tests of the method as it's run here weren't blind: the calculation, and our rules for which values count, were refined after results on those cases had been seen, though nothing was fitted to them."}, "values": {"host_band_gap_eV": 1.95, "stable_charges": [1, 0], "further_charges_may_be_stable": true, "transition_levels": [{"charges": "+1/0", "above_valence_band_eV": 1.1, "below_conduction_band_eV": 0.85}], "capture_of_a_carrier": {"check_of_the_relaxation_energy": {"method": "r²SCAN in VASP, on its own structures, corrected for each cell's size", "in_the_first_supercell_at_one_k_point_eV": 0.07, "in_128_atoms_with_four_k_points_eV": 0.04}, "charge_before": 0, "captures": "hole", "zero_phonon_line_eV": 1.1, "relaxation_energy_eV": 0.12, "mean_phonon_energy_meV": 66, "huang_rhys_factor": 1.8, "classical_barrier_to_nonradiative_capture_eV": 1.98, "emission_peak_if_radiative_eV": 0.98, "emission_width_at_300_K_eV": 0.23}}}}, "agreement": "The functionals r²SCAN, HSE06 and DD-RSH-CAM disagree on whether this defect can turn positive (a donor level): in r²SCAN it is stable at a charge of 0; in HSE06 and DD-RSH-CAM at +1 and 0. A level counts here however deep it is, and needn't dope the crystal. In r²SCAN a state at a disputed charge isn't counted, so that difference may not be real. Further charges may be stable in each. The one level that can be compared is (+1/0): HSE06 and DD-RSH-CAM put it 12% and 56% of the way up their gaps, and differ by 44% of the gap. These results aren't independent: the hybrids start from r²SCAN's structures and spins, or from each other's, and try no other charge, and r²SCAN takes HSE06's band edges.", "formation_energy_from_the_elements_in_mid_gap": {"about": "The guest comes from its element at 0 K, and any atom that it replaces returns to its own, so no compound limits their chemical potentials. The Fermi level is in the middle of HSE06's gap, and each method has its own lowest charge there. The elements have r²SCAN's structures and magnetic orders in each method, but for weak moments and moves worth under 0.05 eV, and any change that r²SCAN found in a larger supercell is added in each. Unless it's noted otherwise, the r²SCAN and rev-vdW-DF2 values are VASP's, shifted by our DFT code's difference from it on single points in r²SCAN. The HSE06 value comes from the same code and supercells as its levels, with no dispersion forces. The rev-vdW-DF2 value comes from single points in VASP on r²SCAN's structures and spins, at each charge within 0.5 eV of the lowest in r²SCAN. HSE06's and rev-vdW-DF2's formation energies haven't been checked against measurements. HSE06's value rests on elemental Ni, and a hybrid is poorly suited to a magnetic metal.", "r²SCAN": {"program": "VASP, shifted towards our DFT code", "charge": 0, "energy_eV": 2.8}, "HSE06": {"program": "our DFT code", "charge": 0, "energy_eV": 2.67, "by_charge_with_fermi_level_at_valence_band_top_eV": {"+1": 2.43, "0": 2.67}}, "rev-vdW-DF2": {"program": "VASP, shifted towards our DFT code", "charge": 0, "energy_eV": 2.77}, "agreement": {"on_the_sign": "they agree", "spread_eV": 0.13, "spread_as_percent_of_the_mean_size": 5}}, "explaining_quantities": {"about": "These are for the first supercell, and the charges that came out stable, except those whose energy is only an estimate. Each functional relaxes from the last one's structure, and stops once it's predicted to gain under 8 meV more (16 in r²SCAN, after its first step), so distances may be a few hundredths of an Å off its own minimum, or still the last one's. One k-point can split bonds that should be equal, by as much as 6% for a soft centre in a narrow gap, and so a splitting of that size doesn't show a real distortion. A guest's move off its site may be false too. Orbitals are Kohn–Sham ones at the supercell's one k-point, which misses the band edges, and count from that functional's own valence-band top with no correction for the cell's charge, so they aren't transition levels. The nearest atoms needn't all be bonded.", "host_band_edges_on_r²SCAN's_structure_with_the_mean_potentials_aligned": {"r²SCAN": {"valence_band_top_eV": 0.0, "conduction_band_bottom_eV": 1.44}, "HSE06": {"valence_band_top_eV": -0.38, "conduction_band_bottom_eV": 1.58}}, "host_static_permittivity_in_r²SCAN_principal_values": [8.8, 8.8, 8.8], "r²SCAN": {"moments_and_shares": "within VASP's atomic spheres", "by_charge": {"+1": {"is_settled": false, "no_atom_moved_in_this_functional": true, "nearest_atoms_Å": {"B": [2.03, 2.03, 2.04, 2.06], "P": [2.31, 2.31, 2.32, 2.34, 2.34, 2.38]}, "largest_move_of_a_host_atom_Å": 0.09, "the_cell's_moment_μB": 1, "moment_on_the_guest_μB": 0.34, "highest_filled_orbital": {"eV": -0.14, "percent_on_the_guest": 16}, "lowest_empty_orbital": {"eV": 0.13, "percent_on_the_guest": 38}}, "0": {"no_atom_moved_in_this_functional": true, "nearest_atoms_Å": {"B": [2.02, 2.02, 2.06, 2.07], "P": [2.27, 2.32, 2.32, 2.33, 2.33, 2.38]}, "largest_move_of_a_host_atom_Å": 0.09, "the_cell's_moment_μB": 0, "highest_filled_orbital": {"eV": 0.07, "percent_on_the_guest": 45}, "lowest_empty_orbital": {"eV": 2.03, "percent_on_the_guest": 10}}}}, "HSE06": {"moments_and_shares": "Hirshfeld's and Voronoi's, in our DFT code", "by_charge": {"+1": {"nearest_atoms_Å": {"B": [2.04, 2.05, 2.05, 2.05], "P": [2.32, 2.33, 2.34, 2.35, 2.36, 2.36]}, "largest_move_of_a_host_atom_Å": 0.09, "the_cell's_moment_μB": 1, "moment_on_the_guest_μB": 0.71, "highest_filled_orbital": {"eV": -0.39, "percent_on_the_guest": 3}, "lowest_empty_orbital": {"eV": 1.29, "percent_on_the_guest": 50}}, "0": {"no_atom_moved_in_this_functional": true, "nearest_atoms_Å": {"B": [2.02, 2.02, 2.06, 2.07], "P": [2.27, 2.32, 2.32, 2.33, 2.33, 2.38]}, "largest_move_of_a_host_atom_Å": 0.09, "the_cell's_moment_μB": 0, "highest_filled_orbital": {"eV": -0.11, "percent_on_the_guest": 22}, "lowest_empty_orbital": {"eV": 2.58, "percent_on_the_guest": 2}}}}, "DD-RSH-CAM": {"moments_and_shares": "Hirshfeld's and Voronoi's, in our DFT code", "by_charge": {"+1": {"nearest_atoms_Å": {"B": [2.05, 2.05, 2.05, 2.06], "P": [2.34, 2.34, 2.35, 2.35, 2.36, 2.36]}, "largest_move_of_a_host_atom_Å": 0.09, "the_cell's_moment_μB": 1, "moment_on_the_guest_μB": 0.89, "highest_filled_orbital": {"eV": -0.41, "percent_on_the_guest": 4}, "lowest_empty_orbital": {"eV": 2.4, "percent_on_the_guest": 8}}, "0": {"nearest_atoms_Å": {"B": [2.01, 2.01, 2.06, 2.06], "P": [2.27, 2.32, 2.32, 2.33, 2.33, 2.38]}, "largest_move_of_a_host_atom_Å": 0.08, "the_cell's_moment_μB": 0, "highest_filled_orbital": {"eV": -0.2, "percent_on_the_guest": 11}, "lowest_empty_orbital": {"eV": 2.56, "percent_on_the_guest": 2}}}}}, "structure": {"host": {"relaxed_in": "r²SCAN", "relaxed_by": "our DFT code", "cell": {"a": 4.536}, "sites": [["B", "4a", 0, 0, 0], ["P", "4c", 0.25, 0.25, 0.25]], "starting_structure": "a measured one from the Crystallography Open Database"}, "defect_in_r²SCAN": {"supercell_vectors_Å": [[-6.804, 0.0, 6.804], [0.0, 6.804, 6.804], [-6.804, 6.804, 0.0]], "the_16_nearest_atoms_from_the_guest_by_charge_Å": {"+1, not settled": [["B", -1.16, -1.19, 1.16], ["B", 1.19, 1.17, 1.16], ["B", -1.15, 1.16, -1.23], ["B", 1.18, -1.17, -1.22], ["P", 0.02, -0.01, 2.31], ["P", -2.31, -0.01, -0.03], ["P", 0.02, 2.32, -0.03], ["P", 0.01, -2.34, -0.03], ["P", 2.34, -0.01, -0.03], ["P", 0.01, -0.01, -2.38], ["B", -1.13, 1.13, 3.38], ["B", -3.39, 1.13, 1.11], ["B", -1.13, 3.4, 1.11], ["B", 1.16, -1.15, 3.38], ["B", -3.4, -1.15, -1.18], ["B", 1.16, -3.42, 1.11]], "0": [["B", -1.19, 1.2, -1.1], ["B", 1.2, -1.19, -1.11], ["B", -1.16, -1.16, 1.25], ["B", 1.17, 1.17, 1.25], ["P", 0.0, 0.01, -2.27], ["P", -2.32, 0.02, 0.06], ["P", 0.02, -2.32, 0.05], ["P", 2.33, -0.01, 0.05], ["P", -0.01, 2.33, 0.06], ["P", 0.0, 0.01, 2.38], ["B", -1.14, -1.13, -3.34], ["B", 1.14, 1.15, -3.34], ["B", -3.4, -1.13, -1.07], ["B", -1.14, -3.4, -1.07], ["B", 3.41, 1.15, -1.07], ["B", 1.14, 3.42, -1.07]]}}}, "notes": {"on all the methods": ["Charges from +4 to 0 were calculated, in a supercell of 54 atoms whose images lie 9.6 Å apart. There, at one mean-value k-point, away from Γ, VASP relaxed 50 defect structures with PBEsol, and then, with r²SCAN, the best at each charge that the defect held. A relaxation stops, often at its first step in the second functional, once it is predicted to gain under 4 meV more in the first or 8 meV in the second (16 after its first step), and that gain is counted. One that runs out of steps may have up to 50 meV left. The size correction (after Kumagai and Oba) uses a static permittivity of 8.8. Of the structures in PBEsol, 24 began from random places, at charges of +1 and 0. Where PBEsol left other forms near the best there, the lowest few were relaxed in r²SCAN too. That stage found no clearly lower state that is counted.", "Only its likeliest places and some random ones were calculated, so a lower one may have been missed.", "A guest that takes a host atom's site, and leaves that atom between the others, can count as this defect too, but the search often misses such forms. The values aren't compared with those of the two as separate defects, which may cost less.", "Only the nearest neighbours are listed, so longer bonds may be left out.", "Every value leaves out spin–orbit coupling, which in r²SCAN hardly changes the host's gap.", "The host was relaxed with its symmetry kept. On a coarser k-mesh that both codes took, VASP's gap with the supercell's PAW files differs from our DFT code's in HSE06 by −0.009 eV (−0.5%), and in DD-RSH-CAM by +0.012 eV (+0.6%).", "DD-RSH-CAM's share of exact exchange comes from the electronic permittivity in r²SCAN, and wasn't made self-consistent. Fitted to the screening in the random-phase approximation on r²SCAN's bands, its inverse range is 1.42 Å⁻¹.", "The search can still miss a lower structure. In 91 settled defects of a random sample, twelve further random starting structures at each charge that they held lowered the least energy at some Fermi level by over 0.1 eV in 11, in r²SCAN's first supercell. The median of those falls was 0.4 eV (17% of the gap), and the largest 1.9 eV. Counting unstable charges too, 27 of 424 states fell by over 0.1 eV. This record's values include no such further random structures.", "To scale any error here, 0.1 eV is 5.1% of this crystal's gap in HSE06. The tests and other runs of ours that the methods' notes cite mostly used earlier builds of the programs."], "on r²SCAN": ["Aligned by the mean electrostatic potential, HSE06's valence-band top lies 0.38 eV below r²SCAN's, and its conduction-band bottom 0.14 eV above r²SCAN's, whose gap is 1.44 eV with the supercell's settings. Unless it is said below, a deep level stays put while those edges move, so its depth changes by that edge's shift.", "With r²SCAN, VASP also relaxed the states that are stable or nearly so in a larger supercell, of 128 atoms whose images lie 12.8 Å apart, and corrected them likewise. That changed their energies by +0.01 eV at +1 and −0.02 eV at 0. In that cell they and the perfect crystal were last relaxed with four k-points in place of one, which by itself changed their energies by up to 0.04 eV. The results include those changes, while the structures and the relaxation that follows a capture are the first cell's. Any other charge takes the change of the nearest one that was repeated. Counting from the valence-band top, the first cell alone gave (+1/0) at 0.26 eV. Not all of that is settled.", "At a charge of +1, with one unpaired electron and 42% of the atoms' spin on one Ni, it has 4 B at 2.03 to 2.06 Å and 6 P at 2.31 to 2.38 Å. At a charge of 0, it has 4 B at 2.02 to 2.07 Å and 6 P at 2.27 to 2.38 Å.", "From its element at 0 K, whatever else that would form, it costs 0.43 eV less.", "At a charge of +1 the defect can capture an electron from the conduction-band bottom, which frees 1.73 eV. Its luminescence isn't settled, since its level (+1/0) turns on whether one of its orbitals moves with a band edge, which is in doubt, so these numbers are only for information. The atoms then move, by 0.4 amu^½ Å in mass-weighted distance, and give 0.07 eV to phonons, so the emission peaks at 1.66 eV. They relax too little within the cell for the phonons' energy to be told from noise, but by a classical estimate the band is 0.14 eV wide at half its height at 300 K. As it came, that energy is 75 meV, for a Huang–Rhys factor of 0.9, which is only for information. The two states' parabolas cross 9.7 eV up, which is the classical barrier to capture without light. Any error in HSE06's gap passes into these energies.", "Where Ni has a partly filled d or f shell, its levels are less sure, since r²SCAN misplaces such a shell. No run was made at a negative charge, since the search stops where PBEsol shows no level of the defect's own for more electrons, so such a state isn't ruled out.", "The energy at a charge of +1 turns on whether one of its orbitals shifts with a band edge from r²SCAN to HSE06, so neither that nor its levels are settled. Whether a charge more positive than 0 is stable isn't known, since that turns on an energy that this method can't give.", "These numbers aren't settled, and are only for information. With the Fermi level at the valence-band top, the formation energy came out at 3.83 eV at a charge of +2 and 3.00 eV at +1. Counted from the valence-band top, the runs put the level (+1/0) at 0.23 eV.", "No formation energy is given at a charge of +4, where the spin that lay lowest in PBEsol had some of its charge in a band, so that the one that was kept may be an excited state.", "The chemical potentials rest on energies at 0 K in r²SCAN, by our DFT code, of the elements, the host and any competing phases, each relaxed within its symmetry and searched for lower magnetic states in small cells. Those phases were picked from lists of known and predicted crystals by earlier calculations and learned potentials' estimates, so one may have been missed. Unmeasured cells that seem to be only the host with a little of the guest weren't counted."], "on HSE06": ["Our DFT code then relaxed the perfect cell and five of the defect's structures in HSE06, on the same lattice. The perfect cell's atoms hardly moved. The valence-band top is the perfect cell's highest level, moved by HSE06's step from its k-point to the true top, and the gap of 2.0 eV is HSE06's by our DFT code.", "At each structure's end our DFT code searched for a lower electronic state, with the net spin free. The atoms were held in that search, so it can miss a state that is lower only once they have moved. At a charge of +4 it found a state 0.80 eV lower, with a net moment of 2.0 μB, which isn't counted, since a carrier is in a band or a wide orbital there, which gains too much by exchange with itself in so small a cell.", "With r²SCAN, VASP also relaxed the states that are stable or nearly so in a larger supercell, of 128 atoms whose images lie 12.8 Å apart, and corrected them likewise. That changed their energies by +0.01 eV at +1 and −0.02 eV at 0. In that cell they and the perfect crystal were last relaxed with four k-points in place of one, which by itself changed their energies by up to 0.04 eV. HSE06 wasn't run in that cell, and its energies at those charges are given the same changes. Any other charge takes the change of the nearest one that was repeated.", "As the Fermi level rises through the gap, the defect's charge goes from +1 to 0. (+1/0) lies 0.24 eV above the valence-band top and 1.72 eV below the conduction-band bottom. No negative state was found to be stable in the gap.", "Counting from the valence-band top, the study from r²SCAN's energies, in the same gap, has (+1/0) at 0.23 eV. Not all of that study's levels are settled.", "At a charge of +1, with one unpaired electron and 71% of the atoms' spin on one Ni, it has 4 B at 2.05 Å and 6 P at 2.32 to 2.36 Å. At a charge of 0, it has 4 B at 2.02 to 2.07 Å and 6 P at 2.27 to 2.38 Å.", "The defect's own relaxation in HSE06 gained 0.01 eV at +4, 0.01 eV at +2, 0.06 eV at +1 and 0.00 eV at 0.", "At a charge of +1 the defect can capture an electron from the conduction-band bottom, which frees 1.72 eV. The atoms then move, by 0.7 amu^½ Å in mass-weighted distance, and give 0.08 eV to phonons, so the emission peaks at 1.65 eV. They relax too little within the cell for the phonons' energy to be told from noise, but by a classical estimate the band is 0.15 eV wide at half its height at 300 K. As it came, that energy is 61 meV, for a Huang–Rhys factor of 1.3, which is only for information. The two states' parabolas cross 8.7 eV up, which is the classical barrier to capture without light. Any error in HSE06's gap passes into these energies. This isn't the light of a transition within Ni's own d or f shells, which wasn't calculated. With so little relaxation the barrier can't be told from noise either. This hybrid's light, as it's calculated here, wasn't checked against measurement.", "Where Ni has a partly filled d or f shell, its levels are less sure, since its starting structures and spins come from semilocal functionals, and a hybrid too can misplace such a shell. No run was made at a negative charge, since the search stops where PBEsol shows no level of the defect's own for more electrons, so such a state isn't ruled out."], "on DD-RSH-CAM": ["Our DFT code then relaxed the perfect cell and five of the defect's structures in DD-RSH-CAM, on the same lattice. The perfect cell's atoms hardly moved. The valence-band top is the perfect cell's highest level, moved by DD-RSH-CAM's step from its k-point to the true top, and the gap of 2.0 eV is DD-RSH-CAM's by our DFT code. DD-RSH-CAM's share of exact exchange falls from 100% at short range to 11% at long range, which is the inverse of the crystal's electronic permittivity, and is half way between at 0.3 Å.", "At each structure's end our DFT code searched for a lower electronic state, with the net spin free. The atoms were held in that search, so it can miss a state that is lower only once they have moved. At a charge of +2 the state that counts is that search's, with two unpaired electrons, and lies 0.31 eV below the state with two unpaired electrons from which the search began, which is part of its gain on relaxing.", "With r²SCAN, VASP also relaxed the states that are stable or nearly so in a larger supercell, of 128 atoms whose images lie 12.8 Å apart, and corrected them likewise. That changed their energies by +0.01 eV at +1 and −0.02 eV at 0. In that cell they and the perfect crystal were last relaxed with four k-points in place of one, which by itself changed their energies by up to 0.04 eV. DD-RSH-CAM wasn't run in that cell, and its energies at those charges are given the same changes. Any other charge takes the change of the nearest one that was repeated.", "As the Fermi level rises through the gap, the defect's charge goes from +1 to 0. (+1/0) lies 1.10 eV above the valence-band top and 0.85 eV below the conduction-band bottom. No negative state was found to be stable in the gap.", "Counting from the valence-band top, the study from r²SCAN's energies, in HSE06's gap of 2.0 eV, has (+1/0) at 0.23 eV. That puts (+1/0) 1.73 eV below HSE06's conduction-band bottom. Not all of that study's levels are settled.", "At a charge of +1, with one unpaired electron and 88% of the atoms' spin on one Ni, it has 4 B at 2.05 Å and 6 P at 2.35 Å. At a charge of 0, it has 4 B at 2.01 to 2.06 Å and 6 P at 2.27 to 2.38 Å.", "In DD-RSH-CAM some of the charge is in a band at a charge of +4, so that state is left out.", "The defect's own relaxation in DD-RSH-CAM gained 0.34 eV at +2, 0.09 eV at +1 and 0.01 eV at 0.", "At a charge of 0 the defect can capture a hole from the valence-band top, which frees 1.10 eV. The atoms then move, by 0.7 amu^½ Å in mass-weighted distance, and give 0.12 eV to phonons, so the emission peaks at 0.98 eV. By the forces that set off that motion, the phonons' mean energy is 66 meV, and so the Huang–Rhys factor is 1.8. That makes the band 0.21 eV wide at half its height in the cold, and 0.23 eV at 300 K. The two states' parabolas cross 2.0 eV up, which is the classical barrier to capture without light. Any error in DD-RSH-CAM's gap passes into these energies. Stiff modes rule the phonons' mean energy, so the Huang–Rhys factor is a lower bound. This isn't the light of a transition within Ni's own d or f shells, which wasn't calculated. This hybrid's light, as it's calculated here, wasn't checked against measurement.", "Where Ni has a partly filled d or f shell, its levels are less sure, since its starting structures and spins come from semilocal functionals, and a hybrid too can misplace such a shell. No run was made at a negative charge, since the search stops where PBEsol shows no level of the defect's own for more electrons, so such a state isn't ruled out."]}, "run_times": ["HSE06 single point, with a search for lower states, in our DFT code, 2 runs (54 to 55 atoms): 35 to 62 s each on 8 vCPUs (AMD EPYC).", "HSE06 relaxation, with a search for lower states, in our DFT code, 6 runs (54 to 55 atoms): 48 to 486 s each on 8 vCPUs (AMD EPYC, Intel Xeon).", "HSE06 band edges of the host in our DFT code (2 atoms): 5 s on 16 vCPUs (AMD EPYC).", "DD-RSH-CAM single point, with a search for lower states, in our DFT code, 2 runs (54 to 55 atoms): 201 to 357 s each on 8 vCPUs (AMD EPYC, Intel Xeon).", "DD-RSH-CAM relaxation, with a search for lower states, in our DFT code, 6 runs (54 to 55 atoms): 33 to 636 s each on 8 vCPUs (AMD EPYC).", "DD-RSH-CAM band edges of the host in our DFT code (2 atoms): 6 s on 16 vCPUs (AMD EPYC).", "HSE06 single point of a reference in our DFT code (1 atoms): 94 s on 8 vCPUs (AMD EPYC).", "r²SCAN single point, with a search for lower states, in our DFT code, 3 runs (54 to 55 atoms): 30 to 36 s each on 8 vCPUs (AMD EPYC, Intel Xeon).", "r²SCAN single point of a reference in our DFT code (1 atoms): 4 s on 8 vCPUs (AMD EPYC)."]}